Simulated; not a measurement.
{"formula": "Ba2TeS", "space_group": "R-3m", "property": "effective masses", "method": {"name": "r²SCAN+rVV10 without spin–orbit coupling or phonons, as the bare bands' conductivity masses, averaged over each edge's carriers at 300 K", "program": "The DFT code and BoltzTraP2 26.3.1", "known_error": "In our tests against HSE06 with spin–orbit coupling, r²SCAN's mean masses were 8% off for the electrons of 12 semiconductors and 13% off for the holes of nine, which were mostly too light."}, "notes": ["A carrier's mass is the harmonic mean over directions.", "The distance to the next band is the least at one k-point, among the states within 0.1 eV of the edge.", "Spin–orbit coupling on its heavy atoms can change the masses markedly.", "Spin–orbit coupling splits a degenerate valence top, and can make the holes' density-of-states mass lighter.", "Coordinates of k are in the reciprocal axes of the conventional cell.", "The remaining notes are on the crystal's structure and ground state.", "The gap in r²SCAN+rVV10 is typically 20 to 30% too narrow, by our tests.", "With spin–orbit coupling a gap in r²SCAN+rVV10 is usually too narrow, so it needn't be nearer the real one than the gap without."], "values": {"electron_mass_mₑ": 0.42, "electron_masses_by_direction_mₑ": {"in the ab plane": 0.41, "along c": 0.44}, "electron_density_of_states_mass_mₑ": 1.0, "effective_density_of_conduction_states_at_300_K_per_cm3": 2.6e+19, "conduction_bottom_at": "zone-boundary point k = (0, 0.5, 1)", "distance_to_the_next_conduction_band_eV": 2.57, "hole_mass_mₑ": 0.83, "hole_masses_by_direction_mₑ": {"in the ab plane": 0.71, "along c": 1.2}, "hole_density_of_states_mass_mₑ": 1.4, "effective_density_of_valence_states_at_300_K_per_cm3": 4.3e+19, "valence_top_at": "Γ", "distance_to_the_next_valence_band_eV": 0.0}, "structure": {"cell": {"a": 4.724, "c": 23.318}, "sites": [["Ba", "6c", 0, 0, 0.2423], ["Te", "3a", 0, 0, 0], ["S", "3b", 0, 0, 0.5]], "relaxed_in": "r²SCAN+rVV10", "starting_structure": "a calculated one from the Alexandria database"}, "ground_state": {"method": "r²SCAN+rVV10", "program": "dft", "energy_above_hull_meV_per_atom": 31, "magnetic_order": "none"}, "notes_on_the_results": {"notes": ["Two bands meet at the valence top."]}, "run_times": {"this_property": ["r²SCAN+rVV10 single point with band energies, 4 runs (4 atoms, 64 k-points): from 7 s (bands at 48 k-points) to 17 s (bands at 210 k-points) on 4 vCPUs (AMD EPYC), summing to 56 s.", "r²SCAN+rVV10 single point with band energies, 2 runs (4 atoms, 64 k-points, bands at 320 k-points): 10 to 11 s each on 16 vCPUs (AMD EPYC).", "BoltzTraP2, band interpolation and Boltzmann transport (4 atoms, 4 bands, 713 irreducible k-points): 28 s on 4 vCPUs (Intel Xeon).", "Together these used 11 vCPU-minutes."]}}